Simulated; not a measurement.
{"formula": "Mg6AgGa", "space_group": "I4/mmm", "property": "Bader charges", "method": {"name": "r²SCAN, with Bader's analysis of the density", "program": "our DFT code", "known_error": "In our tests on over 100 crystals, our DFT code's and VASP's mean charges of an element differed by 0.01 e in the median, and by about 0.3 e at most, in perchlorates, where our DFT code's match a calculation with all the electrons."}, "notes": ["Sites are numbered by element in the order of the structure's list, and are given only where an element's atoms differ by 0.05 e or more.", "A Bader charge is not an oxidation state: in a salt it's usually smaller, and in an alloy it also counts how the atoms share the space.", "Our own script averages the atoms' charges, and gives any maximum of the density on a bond between two like atoms of a non-metal or metalloid to those atoms.", "Electrons between the atoms, as in an electride, count as an atom's unless the density has a maximum there."], "structure": {"cell": {"a": 4.537, "c": 15.947}, "sites": [["Mg", "4e", 0, 0, 0.2492], ["Mg", "8g", 0, 0.5, 0.1102], ["Ag", "2a", 0, 0, 0], ["Ga", "2b", 0, 0, 0.5]], "relaxed_in": "r²SCAN", "starting_structure": "a calculated one from the Alexandria database"}, "values": {"mean_charges_e": {"Mg": 0.65, "Ag": -1.99, "Ga": -1.93}, "charges_of_unlike_sites_e": {"Mg1": -0.27, "Mg2": 1.11}, "mean_basin_volumes_Å3": {"Mg": 15.9, "Ag": 34.6, "Ga": 34.0}}, "ground_state": {"method": "r²SCAN", "program": "our DFT code", "energy_above_hull_meV_per_atom": 61, "magnetic_order": "none"}, "run_times": {"this_property": ["Our DFT code, r²SCAN single point with Bader charges (8 atoms, 512 k-points): 9 s on 4 vCPUs (AMD EPYC)."]}}